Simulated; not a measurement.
{"formula": "MnFe3Si4", "space_group": "R3", "property": "orbital make-up of the electronic states", "method": {"name": "r²SCAN, with Löwdin's projections of the states", "program": "our DFT code", "known_error": "In our tests on 61 crystals, our DFT code and VASP agreed within 0.05 eV on a centre and 1 point on a share nine times in ten, but another choice of orbitals often changes a share by 10 to 60% of itself, and typically moves a centre by 0.1 eV, or by 0.3 for an early metal's d and 0.7 for a metal's p."}, "notes": ["Our DFT code projects the states on free atoms' orbitals, made orthogonal by Löwdin's method, and our own script averages over energy, so counts and shares are approximate.", "A shell's centre is the mean energy of the middle 80% of its filled states, over all its element's atoms, and its marks are the means around their 10% and 90% points. Its count includes its share of the bonds, so a formally empty shell has one too.", "Energies are from the Fermi level, and states are counted down to −12 eV, or −17 for Si 3p. A shell may have gaps between its marks, so its centre is a mean and needn't be a level. Weight in a distant band can pull a mark far out, and the centre too.", "Densities of states are of both spins, and are converged to about 5%, except beside narrow peaks and in dips. Those at the Fermi level are averaged over about 0.1 eV, so beside a steep edge they take in its tail.", "The rest of the states lies in shells that aren't named, such as most elements' outer s, or in no orbital, as between the atoms. Most metals' empty p shells aren't projected on, so their neighbours' counts and shares take in part of that weight.", "The remaining notes are on the crystal's structure and ground state.", "r²SCAN puts the magnetic metals Cr, Fe and Co too low in energy beside many of their compounds, so one that has been made can seem unstable, most of all where that element is among its competing phases.", "r²SCAN can give a metal moments that are too large, or that the real one lacks, and can choose the wrong order."], "structure": {"cell": {"a": 6.284, "c": 7.803}, "sites": [["Mn", "3a", 0, 0, 0], ["Fe", "9b", 0.0187, 0.7545, 0.4806], ["Si", "3a", 0, 0, 0.6993], ["Si", "9b", 0.1018, 0.4007, 0.9157]], "relaxed_in": "r²SCAN", "starting_structure": "a calculated one from the Open Quantum Materials Database"}, "values": {"filled_shells": {"Mn 3d": {"electrons_per_atom": 6.0, "centre_eV": -2.59, "lower_mark_eV": -5.3, "upper_mark_eV": -0.7}, "Fe 3d": {"electrons_per_atom": 7.1, "centre_eV": -2.27, "lower_mark_eV": -4.9, "upper_mark_eV": -0.6}, "Si 3p": {"electrons_per_atom": 2.9, "centre_eV": -5.06, "lower_mark_eV": -9.8, "upper_mark_eV": -1.9}}, "states_at_the_fermi_level_per_eV_per_atom": 0.53, "mean_states_per_eV_per_atom_in_ranges_from_the_fermi_level": {"−1.5 to 0 eV": 0.75, "−0.3 to 0 eV": 0.57, "0 to 0.3 eV": 0.45, "0 to 1.5 eV": 0.51}, "shares_at_the_fermi_level_percent": {"Fe 3d": 74, "Mn 3d": 16, "Si 3p": 5, "the rest": 5}, "states_at_the_fermi_level_per_eV_per_atom_of_its_element": {"Mn 3d": 0.67, "Fe 3d": 1.04, "Si 3p": 0.055}}, "ground_state": {"method": "r²SCAN", "program": "our DFT code", "energy_above_hull_meV_per_atom": 24, "magnetic_order": "ferromagnetic"}, "notes_on_the_results": {"notes": ["Within 1.5 eV of the Fermi level the density of states, per eV and atom and averaged over about 0.1 eV, is highest (1.15) at the lower end of that range. Within 1.5 eV of the Fermi level it is lowest (0.27) at +1.15 eV."]}, "run_times": {"this_property": ["Our DFT code, r²SCAN single point with density of states (8 atoms, 8×8×8 k-mesh, 15×15×15 k-mesh for the density of states, spin-polarised): 65 s on 16 vCPUs (AMD EPYC)."]}}